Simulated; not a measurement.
{"formula": "Cr2WO6", "space_group": "P4_2/mnm", "property": "band gap and magnetic moments under pressure", "method": {"name": "r²SCAN+U (U = 1 eV on Cr and 3 eV on W), from cells of slightly less and more volume with the shape and atoms relaxed, at 0 K", "program": "dft", "known_error": "In our tests of r²SCAN on nine mostly stiff crystals without moments, the gap's dE/d ln V was on average 1.0 eV from the measured one and its dE/dP 7 meV per GPa, though a soft crystal's error per GPa can be many times that, and those tests say nothing of a magnet's slopes."}, "notes": ["The slopes leave out spin–orbit coupling, which can change them.", "The remaining notes are on the crystal's structure and ground state.", "In our tests on oxides, the gap in r²SCAN with a U missed measured ones by 0.5 eV on average, and was about as often too wide as too narrow.", "r²SCAN+U can choose the wrong magnetic order, or give one to a crystal that really has none."], "structure": {"cell": {"a": 4.587, "c": 8.892}, "sites": [["Cr", "4e", 0, 0, 0.3351], ["W", "2a", 0, 0, 0], ["O", "4f", 0.299, 0.299, 0], ["O", "8j", 0.3048, 0.3048, 0.3396]], "relaxed_in": "r²SCAN+U (U = 1 eV on Cr and 3 eV on W)", "starting_structure": "a measured one from the Crystallography Open Database"}, "values": {"gap_slope_with_pressure_meV_per_GPa": -10.0, "gap_slope_with_log_volume_eV": 2.33, "least_direct_gap_slope_with_log_volume_eV": 2.32, "log_moment_slope_with_log_volume": 0.25, "hydrostatic_bulk_modulus_GPa": 233}, "ground_state": {"method": "r²SCAN+U", "program": "dft", "energy_above_hull_meV_per_atom": 0, "band_gap_eV": 1.78, "band_gap_with_spin_orbit_eV": 1.76, "magnetic_order": "antiferromagnetic"}, "notes_on_the_results": {"notes": ["With 2% less and more volume (steps of 0.02 in ln V), and the shape and atoms relaxed, in the same magnetic order, the pressure changes by +4.88 and −4.43 GPa, which is a bulk modulus of 233 GPa. Each 1% of volume changes a by 0.37% and c by 0.26%.", "The r²SCAN+U gap changes by −49 meV when squeezed and by +45 meV when stretched, so dE/d ln V is 2.33 eV and dE/dP is −10.0 meV per GPa.", "The least direct gap changes by −48 meV when squeezed and by +45 meV when stretched, so its dE/d ln V is 2.32 eV and its dE/dP is −10.0 meV per GPa.", "The integral of the spin density's size, which is 0.68 μB per atom, changes by −0.49% when squeezed and by +0.50% when stretched, so d ln m/d ln V is 0.25."]}, "run_times": {"this_property": ["r²SCAN+U relaxation in a fixed cell, 5 runs (18 atoms, 192 k-points, spin-polarised): from 14 s (1 step) to 30 s (4 steps) on 16 vCPUs (AMD EPYC), summing to 1.9 min.", "r²SCAN+U single point with band energies, 3 runs (18 atoms, 192 k-points, bands at 33 k-points, spin-polarised): 14 to 24 s each on 16 vCPUs, summing to 53 s.", "Together these used 45 vCPU-minutes."]}}